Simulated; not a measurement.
{"formula": "Ta3V8Sn", "space_group": "P3m1", "property": "orbital make-up of the electronic states", "method": {"name": "r²SCAN, with Löwdin's projections of the states", "program": "our DFT code", "known_error": "In our tests on 61 crystals, our DFT code and VASP agreed within 0.05 eV on a centre and 1 point on a share nine times in ten, but another choice of orbitals often changes a share by 10 to 60% of itself, and typically moves a centre by 0.1 eV, or by 0.3 for an early metal's d and 0.7 for a metal's p."}, "notes": ["Our DFT code projects the states on free atoms' orbitals, made orthogonal by Löwdin's method, and our own script averages over energy, so counts and shares are approximate.", "A shell's centre is the mean energy of the middle 80% of its filled states, over all its element's atoms, and its marks are the means around their 10% and 90% points. Its count includes its share of the bonds, so a formally empty shell has one too.", "Energies are from the Fermi level, and states are counted down to −17 eV. A shell may have gaps between its marks, so its centre is a mean and needn't be a level. Weight in a distant band can pull a mark far out, and the centre too.", "Densities of states are of both spins, and are converged to about 5%, except beside narrow peaks and in dips. Those at the Fermi level are averaged over about 0.1 eV, so beside a steep edge they take in its tail.", "The rest of the states lies in shells that aren't named, such as most elements' outer s, or in no orbital, as between the atoms. Most metals' empty p shells aren't projected on, so their neighbours' counts and shares take in part of that weight.", "These states are calculated without spin–orbit coupling, which would split Sn 5p and Ta 5d."], "structure": {"cell": {"a": 5.028, "c": 8.261}, "sites": [["Ta", "1a", 0, 0, 0], ["Ta", "1a", 0, 0, 0.3675], ["Ta", "1b", "1/3", "2/3", 0.4877], ["V", "1c", "2/3", "1/3", 0.4326], ["V", "1c", "2/3", "1/3", 0.9376], ["V", "3d", 0.4986, 0.5014, 0.1842], ["V", "3d", 0.8365, 0.1635, 0.6748], ["Sn", "1b", "1/3", "2/3", 0.867]], "relaxed_in": "r²SCAN", "starting_structure": "a calculated one from the Alexandria database"}, "values": {"filled_shells": {"Ta 5d": {"electrons_per_atom": 4.1, "centre_eV": -1.72, "lower_mark_eV": -3.6, "upper_mark_eV": -0.5}, "V 3d": {"electrons_per_atom": 4.0, "centre_eV": -1.42, "lower_mark_eV": -3.2, "upper_mark_eV": -0.3}, "Sn 5s": {"electrons_per_atom": 1.3, "centre_eV": -8.58, "lower_mark_eV": -9.3, "upper_mark_eV": -5.0}, "Sn 5p": {"electrons_per_atom": 3.1, "centre_eV": -3.66, "lower_mark_eV": -5.4, "upper_mark_eV": -1.4}}, "states_at_the_fermi_level_per_eV_per_atom": 0.87, "mean_states_per_eV_per_atom_in_ranges_from_the_fermi_level": {"−1.5 to 0 eV": 1.55, "−0.3 to 0 eV": 1.18, "0 to 0.3 eV": 1.05, "0 to 1.5 eV": 0.78}, "shares_at_the_fermi_level_percent": {"V 3d": 68, "Ta 5d": 16, "Sn 5p": 1, "the rest": 15}, "states_at_the_fermi_level_per_eV_per_atom_of_its_element": {"Ta 5d": 0.55, "V 3d": 0.89, "Sn 5s": 0.014, "Sn 5p": 0.14}}, "ground_state": {"method": "r²SCAN", "program": "our DFT code", "energy_above_hull_meV_per_atom": 77, "magnetic_order": "none"}, "notes_on_the_results": {"notes": ["Within 1.5 eV of the Fermi level the density of states, per eV and atom and averaged over about 0.1 eV, is highest (2.18) at −1.05 eV. It stays above half of that from −1.83 to −0.08 eV, which reaches beyond those 1.5 eV. Within 1.5 eV of the Fermi level it is lowest (0.50) at +0.80 eV."]}, "run_times": {"this_property": ["Our DFT code, r²SCAN single point with density of states (12 atoms, 320 k-points, 1,800-point k-mesh for the density of states): 36 s on 16 vCPUs (AMD EPYC)."]}}